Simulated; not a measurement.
{"material": "a (001) superlattice of rock-salt MgO and ZnO, with 3 and 1 planes of cations in turn, stress-free", "wanted": "its energy against competing phases", "series": ["a (001) superlattice of rock-salt MgO and another oxide, with 3 and 1 planes of cations in turn, stress-free: that oxide changes", "a (001) superlattice of rock-salt MgO and ZnO, stress-free: the number of planes of each changes", "a (hkl) superlattice of rock-salt MgO and ZnO, with 3 and 1 planes of cations in turn, stress-free: the layers' plane changes"], "method": "Plane-wave PAW DFT in VASP 6.6.1 (a patched build, r10), at 0 K and without spin, in a neutral periodic cell, Mg₆Zn₂O₈. It has a cutoff of 600 eV, mostly the GW potentials, a correction for Pulay stress, and 18 k-points, moved a quarter of a step off Γ. The learned potential PET-MAD searched for distortions from 34 shaken starts, and PBEsol relaxed its lowest minimum. Each functional relaxed the atoms and the lattice itself, and went on downhill wherever a vibration at Γ was unstable, alone or with a strain, whose stiffness was taken from the learned potential. So only distortions with this cell's period were tried. Each other phase has its own search and relaxations, in a cell and on a k-mesh of its own. The wurtzite cell had no test of its vibrations in DFT. HSE06's energies are for the r²SCAN+rVV10 structures, as PBEsol's on a fine k-mesh plus the hybrid's change from it on a coarse one.", "definitions": "A formula unit is that of the undoped host, MgO, with its share of any added or missing atoms. Energies have no zero-point or thermal part, and no surfaces. A cell's framework is the bonds of the cations on Mg's sites, up to 1.3 times each one's mean length. The cell counts as its phase while it keeps most of the ideal framework's bonds, gains few others, and keeps roughly its shape, so it may be tilted, distorted, or rebuilt around a dopant. Coordinations are Hoppe's effective ones. Wurtzite includes its flattened form, in which each atom has five bonds. Other compounds of these elements, which weren't tried, may lie lower.", "known_errors": ["Against measurements, where the first method is judged by marks that were set beforehand.", "Whether (Be,Mg)O films grow as rock salt or as wurtzite, in r²SCAN+rVV10, PBEsol, the LDA and HSE06: it's right in 2, 2, 2 and 2 of 2 (mark 100%). That passes.", "No superlattice has a check against measurements.", "No energy of splitting has a check against measurements.", "In four cases, finer k-meshes moved these energies by up to 1.5 meV per formula unit (6% of that difference), and HSE06's by up to 4 meV (1% of that one).", "The learned potential slightly favours polar forms. Of the first 135 cells that were searched again from another seed, two ended lower, by 1 and 4 meV per formula unit. "], "a_formula_unit_could_split_into": {"rock-salt MgO": 0.75, "wurtzite ZnO": 0.25}, "its energy over the compounds into which it could split, in meV per formula unit": {"r²SCAN+rVV10": 35.9, "PBEsol": 48.6, "LDA": 46.5, "HSE06": 64.0, "methods_agree_on_the_sign": "yes"}, "each_phase_in_r²SCAN+rVV10": {"rock-salt": {"space_group": "P4/mmm", "a_b_c_A": [4.208, 4.208, 4.205], "volume_per_formula_unit_A3": 18.62, "mean_bond_A_and_coordination": {"Mg": [2.101, 6.0], "Zn": [2.111, 6.0]}, "framework's_bonds": {"ideal": 48, "lost": 0, "new": 0}, "largest_shift_from_an_ideal_site_A": 0.02, "HSE06_gap_eV": 4.59}, "rock-salt MgO": {"space_group": "Fm-3m", "a_b_c_A": [4.187, 4.187, 4.187], "volume_per_formula_unit_A3": 18.35, "mean_bond_A_and_coordination": {"Mg": [2.093, 6.0]}, "framework's_bonds": {"ideal": 48, "lost": 0, "new": 0}, "largest_shift_from_an_ideal_site_A": 0.0, "HSE06_gap_eV": 6.66}, "wurtzite ZnO": {"space_group": "P6_3mc", "a_b_c_A": [3.227, 3.229, 5.207], "volume_per_formula_unit_A3": 23.5, "mean_bond_A_and_coordination": {"Zn": [1.969, 4.0]}, "framework's_bonds": {"ideal": 16, "lost": 0, "new": 0}, "largest_shift_from_an_ideal_site_A": 0.03, "HSE06_gap_eV": 2.57}}, "run_times": ["a search with the learned potential PET-MAD, 3 runs (8 to 16 atoms): 26 to 43 s each on 16 vCPUs (AMD EPYC, Intel Xeon).", "PBEsol relaxation in VASP, 6 runs (8 to 16 atoms): 9 to 47 s each on 16 vCPUs (AMD EPYC, Intel Xeon).", "PBEsol forces on displaced atoms in VASP, 2 runs (16 atoms): 86 to 336 s each on 16 vCPUs (AMD EPYC).", "r²SCAN+rVV10 relaxation in VASP, 3 runs (8 to 16 atoms): 81 to 780 s each on 16 vCPUs (AMD EPYC, Intel Xeon).", "PBEsol permittivity and Born charges by perturbation theory in VASP, 3 runs (16 atoms): 111 to 220 s each on 16 vCPUs (Intel Xeon).", "r²SCAN+rVV10 forces on displaced atoms in VASP, 2 runs (16 atoms): 383 to 467 s each on 16 vCPUs (AMD EPYC, Intel Xeon).", "r²SCAN+rVV10 forces on a crystal that slides across the grid in VASP (16 atoms): 155 s on 16 vCPUs (AMD EPYC).", "r²SCAN+rVV10 relaxation under constant forces in VASP (16 atoms): 307 s on 16 vCPUs (AMD EPYC).", "r²SCAN+rVV10 levels on a fine mesh in VASP (16 atoms): 307 s on 16 vCPUs (AMD EPYC).", "PBEsol relaxation under constant forces in VASP (16 atoms): 62 s on 16 vCPUs (AMD EPYC).", "PBEsol levels on a fine mesh in VASP, 4 runs (8 to 16 atoms): 38 to 159 s each on 16 vCPUs (AMD EPYC, Intel Xeon).", "LDA relaxation in VASP, 3 runs (8 to 16 atoms): 22 to 117 s each on 16 vCPUs (AMD EPYC, Intel Xeon).", "LDA forces on displaced atoms in VASP, 2 runs (16 atoms): 42 to 123 s each on 16 vCPUs (AMD EPYC, Intel Xeon).", "LDA permittivity and Born charges by perturbation theory in VASP (16 atoms): 109 s on 16 vCPUs (Intel Xeon).", "LDA relaxation under constant forces in VASP (16 atoms): 72 s on 16 vCPUs (AMD EPYC).", "LDA levels on a fine mesh in VASP (16 atoms): 130 s on 16 vCPUs (AMD EPYC).", "HSE06 single point in VASP, 3 runs (8 to 16 atoms): 93 to 264 s each on 32 vCPUs (AMD EPYC, Intel Xeon).", "dielectric-dependent hybrid single point in VASP (16 atoms): 262 s on 32 vCPUs (Intel Xeon).", "r²SCAN+rVV10 permittivity and Born charges in finite fields in VASP (16 atoms): 841 s on 32 vCPUs (Intel Xeon)."]}